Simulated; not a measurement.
{"material": "amorphous Ga₇₁Mg₂₉ oxide", "nominal_atomic_percent": {"Ga": 30.15, "Mg": 12.31, "O": 57.54}, "how_its_cells_were_made": "The learned potential PET-MAD-S 1.6 cooled 6 melts of about 99 atoms (starting temperature 2800 to 3200 K) at 62 to 71 K/ps, with its pressure corrected to DFT's, to 45% of their starting temperature, and then to 300 K in a few ps. VASP, in r²SCAN+rVV10 without spin, then relaxed each glass's atoms and volume at 0 K. Springs kept the hot anions from pairing. So fast a quench leaves more disorder than a real glass has, and the composition may really crystallise or unmix.", "cell": "Number 1 of 6. One cell's values scatter about the glass's.", "atoms_in_the_cell": {"Ga": 30, "Mg": 12, "O": 57}, "structure": {"method": "A learned potential's quench, last relaxed in r²SCAN+rVV10 by our DFT code.", "cubic_cell_side_angstrom": 10.553, "positions_angstrom": {"Ga": [[8.56, 7.58, 10.39], [6.43, 1.55, 6.97], [2.71, 7.72, 5.14], [9.55, 10.32, 2.2], [10.34, 4.85, 9.37], [6.0, 4.6, 6.51], [8.66, 9.88, 6.97], [7.54, 7.06, 3.04], [3.51, 4.0, 8.9], [2.4, 1.69, 10.1], [2.92, 9.23, 9.38], [2.53, 6.04, 0.04], [4.1, 6.84, 7.88], [4.4, 7.1, 2.21], [1.32, 5.51, 6.38], [0.87, 8.17, 1.09], [7.81, 2.59, 1.85], [3.26, 2.47, 6.5], [0.28, 2.81, 1.78], [5.76, 1.8, 10.08], [5.06, 4.53, 3.32], [1.2, 10.13, 6.53], [8.82, 4.03, 7.03], [5.93, 1.97, 4.04], [3.27, 2.59, 2.6], [5.94, 7.99, 5.82], [0.54, 3.34, 4.58], [7.35, 10.08, 3.87], [10.45, 10.12, 9.29], [6.5, 9.41, 0.89]], "Mg": [[8.85, 6.89, 7.32], [8.17, 4.68, 4.45], [10.22, 7.92, 4.73], [4.09, 0.03, 4.95], [0.58, 2.17, 7.74], [9.24, 1.33, 4.9], [9.62, 5.39, 1.97], [1.97, 5.69, 3.02], [9.17, 2.13, 9.97], [1.44, 0.11, 3.7], [6.12, 9.39, 8.56], [4.14, 10.41, 1.76]], "O": [[7.06, 3.21, 7.33], [2.54, 0.82, 5.98], [7.88, 9.53, 2.06], [10.32, 5.41, 7.28], [3.06, 0.04, 0.01], [1.15, 6.41, 4.79], [4.05, 5.74, 9.33], [7.68, 1.62, 3.49], [4.96, 8.63, 1.51], [1.42, 9.58, 8.29], [7.07, 8.52, 9.98], [4.29, 3.92, 7.16], [3.27, 4.09, 3.71], [5.61, 0.11, 3.71], [8.29, 6.8, 1.42], [7.13, 8.59, 7.12], [3.17, 0.82, 3.18], [2.46, 2.42, 8.3], [6.18, 3.95, 4.72], [10.0, 3.91, 0.46], [5.35, 6.38, 6.58], [3.05, 7.42, 3.37], [10.02, 8.82, 10.55], [0.8, 6.4, 1.44], [9.02, 6.45, 3.94], [9.78, 8.48, 6.6], [4.99, 1.71, 5.73], [4.17, 2.76, 10.14], [5.82, 6.16, 3.0], [1.68, 4.85, 9.45], [5.19, 2.82, 2.5], [0.71, 9.6, 2.2], [9.29, 10.0, 4.07], [1.44, 9.14, 5.01], [7.34, 2.55, 0.07], [9.12, 6.3, 9.25], [4.27, 8.74, 5.6], [10.34, 0.76, 6.55], [5.7, 0.48, 0.77], [8.17, 4.17, 2.59], [2.31, 7.89, 10.49], [6.91, 8.28, 4.29], [0.38, 1.74, 3.68], [0.52, 4.25, 3.0], [8.79, 0.03, 8.7], [1.62, 3.6, 6.07], [0.53, 1.27, 9.67], [2.58, 6.79, 6.86], [9.37, 3.32, 5.37], [7.79, 5.45, 6.39], [3.52, 5.62, 1.51], [9.68, 3.27, 8.45], [9.46, 1.47, 1.41], [5.82, 0.79, 8.49], [4.35, 8.56, 8.51], [7.61, 0.52, 5.94], [2.03, 2.52, 1.22]]}}, "density": {"method": "The volume that VASP's r²SCAN+rVV10 gave after the learned potential's quench.", "known_error": "It was 4% from the measured density (root mean square) in 45 oxide glasses and dense films.", "g_per_cm3": 4.66}, "thermal_conductivity": {"method": "Calculated by the harmonic theory of Allen and Feldman, in r²SCAN+rVV10 without spin, by our plane-wave PAW DFT code. That relaxed the cell's atoms again at its volume, to 0.003 eV/Å, and found its force constants by perturbation theory, at 500 eV and Γ. They were interpolated to 4×4×4 wavevectors, with the long-ranged forces of the Born charges. A mode's diffusivity sums its couplings to the others by the heat flux, and we gave that sum's delta function a Gaussian's standard deviation of 1.2 meV, which is four spacings of the lower half of the modes. The modes have Bose–Einstein statistics, and the structure is frozen at every temperature. Anharmonicity, the long free paths of sound waves, any electrons' heat and a film's interfaces are left out.", "known_error": "It usually reads low, and it failed its check on films. For about 55 bulk oxide glasses at room temperature, it gave a median 0.8 of the measured value, and 0.65 to 1.1 for eight in ten. About a quarter of those were measured as diffusivities, which we multiplied by our own heat capacities. For 19 oxide and nitride films the median was 0.8 too, but that range was 0.5 to 1.6, and it predicted the changes between one laboratory's films no better than assuming none. In–Zn and In–Ga–Zn oxides read 0.45 to 0.75, and no oxide of Hf or Zr could be checked. Other temperatures are nearly unchecked, and the cold values can be much lower still, as Si₃N₄'s was at 100 K.", "at_300_k_w_per_m_k": 0.97, "along_x_y_and_z_at_300_k_w_per_m_k": [1.0, 0.987, 0.92], "by_temperature_w_per_m_k": {"100 K": 0.509, "150 K": 0.698, "200 K": 0.824, "250 K": 0.91, "300 K": 0.97, "400 K": 1.04, "500 K": 1.08, "600 K": 1.11}}, "dielectric_response": {"method": "Perturbation theory in r²SCAN+rVV10 by our DFT code, on a shifted 2×2×2 mesh, with the ions' part from the harmonic modes at Γ. One soft mode can dominate that part in a cell.", "known_error": "These weren't themselves checked against measurements. In 356 oxide cells both constants were a median 2% above those of a method in VASP, whose static constant erred by about 25% against measured oxides. That one was 1.6 to 1.8 times too high for five of nine films with much La or Zr, and only 0.4 to 0.6 of the four highest measured constants, those of Nb₂O₅, SrTa₂O₆, LaLuO₃ and a bismuth borate.", "electronic_dielectric_constant": 3.36, "static_dielectric_constant": 10.7, "mean_born_charges_e": {"Ga": 2.85, "Mg": 2.05, "O": -1.93}}, "run_times": ["r²SCAN+rVV10 relaxation, perturbation theory with a field and Allen–Feldman sums in our DFT code (99 atoms): 525 s on 16 vCPUs (AMD EPYC)."]}